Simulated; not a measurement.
{"formula": "K4Pu3TiS8", "space_group": "R-3m", "property": "relaxed structure and formation energy", "method": {"name": "r²SCAN+rVV10", "program": "dft", "known_error": "On compounds of Pa to Cm in our tests, with or without rVV10, it missed over 50 measured formation enthalpies by 0.07 to 0.08 eV per atom and 147 volumes by 2.2% on average."}, "notes": ["A learned potential took the relaxation's first steps, and DFT finished it. No distortion of lower symmetry was looked for, except any that an order of spins or orbitals brings, so the crystal may be unstable against one.", "In our tests the cohesive energies of 22 transition metals missed by 0.4 eV per atom on average, and a compound carries its elements' errors in proportion.", "In our tests the cohesive energies of Th to Cm missed by up to 1 eV per atom.", "The density takes Pu's mass number as 244.", "A label such as K1 counts that element's sites, in the structure's order.", "A partly filled 5f shell has several states in r²SCAN, and a calculation can end in one that is up to 0.1 eV per atom above the lowest, with another gap and another ranking of the magnetic orders. An order of the 5f electrons can distort a crystal far more here than it really does: in our tests it strained a cubic one by 3.5%.", "The moments on plutonium are the spins alone, without the orbital moment, which opposes the spin and is usually as large or larger. The real moments on plutonium, and their order, may be quite different, or they may vanish. With five 5f electrons plutonium's real moment is about 1 μB at most, and with six it is zero, so a larger spin here doesn't mean a larger real moment.", "Plutonium has no stable isotope, so this crystal is radioactive.", "Whether the band gap is direct is left open, since the calculated cell is nearly 4 copies of a smaller one, whose bands it folds together. r²SCAN puts the filled 5f levels of plutonium too high and the empty ones too low, so the real gap may be much wider than r²SCAN's.", "r²SCAN+rVV10 can choose the wrong magnetic order, or give one to a crystal that really has none."], "caution": "Some of these results are doubtful; see the notes after them.", "structure": {"cell": {"a": 8.044, "c": 21.708}, "sites": [["K", "3a", 0, 0, 0], ["K", "9e", 0.5, 0, 0], ["Pu", "9d", 0.5, 0, 0.5], ["Ti", "3b", 0, 0, 0.5], ["S", "6c", 0, 0, 0.2369], ["S", "18h", 0.1559, 0.8441, 0.566]], "relaxed_in": "r²SCAN+rVV10", "before_relaxation": {"source": "a calculated one from the Alexandria database", "space_group": "R-3m", "cell": {"a": 7.988, "c": 22.015}, "sites": [["K", "3a", 0, 0, 0], ["K", "9e", 0.5, 0, 0], ["Pu", "9d", 0.5, 0, 0.5], ["Ti", "3b", 0, 0, 0.5], ["S", "6c", 0, 0, 0.2347], ["S", "18h", 0.1567, 0.8433, 0.5649]]}}, "values": {"formation_energy_eV_per_atom": -1.856, "cohesive_energy_eV_per_atom": 4.63, "band_gap_eV": 0.18, "density_g_per_cm3": 4.89, "volume_Å3_per_atom": 25.34, "magnetic_order": "ferromagnetic", "kind_of_order_is_decided_in_this_method": false, "net_moment_μB_per_formula_unit": 16.0, "dimensions_of_bonding": 3, "is_polar": false, "nearest_neighbours_Å": {"Ti–S": 2.6, "Pu–S": 2.78, "K–S": 3.13}, "neighbours": {"K1": "6 S at 3.30 Å [KS₆ octahedron, angles 81 to 99°]", "K2": "6 S (2 at 3.13 and 4 at 3.14 Å) [KS₆ octahedron, angles 74 to 106°]", "Pu": "6 S (2 at 2.78 and 4 at 2.80 Å) [PuS₆ octahedron, angles 80 to 100°]", "Ti": "6 S at 2.60 Å [TiS₆ octahedron]", "S1": "3 Pu at 2.78 Å and 3 K at 3.13 Å", "S2": "1 Ti at 2.60 Å, 2 Pu at 2.80 Å and 3 K (2 at 3.14 and 1 at 3.30 Å)"}}, "notes_on_the_results": {"notes": ["Through its 6 S, Pu shares edges with 4 Pu and 2 Ti. Through its 6 S, Ti shares edges with 6 Pu. That count leaves out K.", "The formation energy is relative to bcc K, distorted δ-Pu (not its usual form, antiferromagnetic in r²SCAN+rVV10, unlike the real metal), ω-Ti (lower in r²SCAN+rVV10 than its usual form) and orthorhombic S₈.", "No energy above the hull was calculated in this method.", "The magnetic order is undecided, since the lowest states are too close to rank with confidence.", "The gap depends on the order: in r²SCAN+rVV10 and on the same k-points, another state, with opposed spins and no net moment, has a gap that is 0.08 eV wider.", "The d and f electrons can settle in several states here, and a plain start needn't reach the lowest. So after a first relaxation and search of the magnetic orders, the DFT code searched for it, on coarse settings and with no symmetry imposed. The r²SCAN+rVV10 structure and order were then found again, starting from that search's orbitals, which may have less symmetry than the structure that is given. A lower state may still exist, as in a larger cell. Each search of the orbitals was also tried with a negligible U, of 10⁻⁶ eV, which can change where it ends. The crystal isn't compared with competing phases, since their orbitals weren't searched in that way. The ground state wasn't run with spin–orbit coupling, since such a run can't be started from chosen orbitals here."]}, "run_times": {"relaxation_and_ground_state": ["The learned potential PET-OMat, first guess at the structure, which DFT may not use (16 atoms): 6 s on 4 vCPUs (AMD EPYC).", "r²SCAN+rVV10 single point, 18 runs (spin-polarised): from 67 s (16 atoms, 48 k-points, light settings) to 28 min (32 atoms, 30 k-points, light settings) on 4 vCPUs (Intel Xeon), summing to 2.0 h.", "r²SCAN+rVV10 single point, 14 runs (spin-polarised): from 37 s (16 atoms, 128 k-points, light settings) to 11 min (16 atoms, 784 k-points) on 16 vCPUs, summing to 50 min.", "r²SCAN+rVV10 relaxation, 6 runs (spin-polarised): from 83 s (16 atoms, 100 k-points, 5 steps) to 24 min (16 atoms, 784 k-points, 4 steps) on 16 vCPUs, summing to 41 min.", "r²SCAN+rVV10 relaxation (16 atoms, 48 k-points, spin-polarised, 7 steps): 13 min on 4 vCPUs (Intel Xeon).", "r²SCAN+rVV10 search for the lowest filling of the orbitals, 6 runs (spin-polarised, light settings): from 1.7 min (16 atoms, 9 k-points) to 6.0 min (32 atoms, 4 k-points) on 4 vCPUs (Intel Xeon), summing to 21 min.", "r²SCAN+rVV10 single point with band energies (16 atoms, 120 k-points, bands at 107 k-points, spin-polarised): 4.2 min on 16 vCPUs (Intel Xeon).", "r²SCAN+rVV10 single point with band energies (16 atoms, 120 k-points, bands at 10 k-points, spin-polarised): 6.0 min on 4 vCPUs (Intel Xeon).", "Together these used 36 vCPU-hours."]}}